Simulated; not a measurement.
{"formula": "LiMgPO4", "space_group": "Pnma", "property": "the electronic and static permittivities, Born charges and optical vibrations at Γ", "method": {"name": "the dielectric response, starting from the crystal as relaxed in r²SCAN0", "program": "our DFT code", "run_in": "r²SCAN0", "as_run": ["Our DFT code calculated the response to a field and the vibrations at Γ by perturbation theory in r²SCAN0, for the relaxed crystal. The force constants come from a coarser k-mesh than usual, and are corrected by the change that r²SCAN shows between the two."], "by_quantity": ["birefringence: r²SCAN0, of the electrons alone, at long wavelengths; in size", "refractive index: r²SCAN0, of the electrons alone, at long wavelengths"], "in_general": "Perturbation theory gives the electronic permittivity and, except in most magnets, the Born charges. Where it can't take the ground state's functional, another stands in. Harmonic vibrations give the ions' part. Against measurements, r²SCAN's electronic permittivity was typically 5% off (HSE06's 2%), at worst 31% high or 66% low, and the top frequency 3%. Across 120 crystals, r²SCAN's static permittivity was typically 4% off below 20, and 21% above. Our DFT code gives the electrons' response and force constants. A repeat uses VASP. Our own scripts take slopes where runs give only forces or Berry phases, impose symmetry and sum rules, find the modes, and apply Gonze and Lee's formulas."}, "notes": ["Our DFT code calculated the response to a field and the vibrations at Γ by perturbation theory in r²SCAN0, for the relaxed crystal. The force constants come from a coarser k-mesh than usual, and are corrected by the change that r²SCAN shows between the two."], "values": {"electronic_permittivity": 2.48, "static_permittivity": 6.9, "refractive_index": 1.575, "birefringence": 0.017, "lowest_optical_vibration_at_Γ_in_cm⁻¹": 124, "highest_vibration_at_Γ_without_the_longitudinal_shift_in_cm⁻¹": 1195, "highest_vibration_at_Γ_with_the_longitudinal_shift_in_cm⁻¹": 1235}, "structure": {"cell": {"a": 10.06, "b": 5.855, "c": 4.65}, "sites": [["Li", "4a", 0, 0, 0], ["Mg", "4c", 0.2227, 0.25, 0.4821], ["P", "4c", 0.4057, 0.25, 0.9165], ["O", "4c", 0.0476, 0.25, 0.7006], ["O", "4c", 0.3996, 0.25, 0.2417], ["O", "8d", 0.1656, 0.5434, 0.2797]], "relaxed_in": "r²SCAN0", "starting_structure": "a measured one from the Crystallography Open Database"}, "notes_on_the_results": {"notes": ["Electronic permittivity ε∞, with the ions held: 2.46 along a, 2.47 along b and 2.51 along c, with a mean of 2.48. Well below the gap and above the vibrations, the mean gives a refractive index of 1.575, and the birefringence is 0.017.", "Born charges in e, as means over directions: Li +1.08 (principal values +0.80, +1.15 and +1.30), Mg +2.15, P +3.28, O1 −1.60 (principal values −2.16, −1.34 and −1.32), O2 −1.62 (principal values −2.36, −1.27 and −1.24), O3 −1.64 (principal values −2.21, −1.48 and −1.23).", "Static permittivity, with the ions free and the cell held: 6.81 along a, 7.01 along b and 6.97 along c, with a mean of 6.93. Of the 4.45 that the ions add to the mean, 0.47 comes from the vibration at 208 cm⁻¹ (kinetic energy 89% Li), 0.40 from that at 274 cm⁻¹ (65% Li and 26% O) and 0.38 from that at 406 cm⁻¹ (55% Mg, 26% O and 19% Li). The polar vibrations' mean frequency, weighted by what each adds and taken over inverse squares, is 322 cm⁻¹.", "Optical vibrations at Γ, without the longitudinal shift, run from 124 to 1195 cm⁻¹, and number 81. The lowest one's kinetic energy is 49% O, 28% P and 13% Li, and the highest one's 56% O and 42% P. With the field that a long polar wave brings, the highest frequency in any direction is 1235 cm⁻¹."]}, "run_times": {"this_calculation": ["Our DFT code, r²SCAN0 DFPT Γ-point phonons with their ground state (28 atoms, 18 k-points): 37 min on 16 vCPUs (Intel Xeon).", "Our DFT code, r²SCAN DFPT Γ-point phonons with their ground state, 2 runs (28 atoms): 32 s (36 k-points) and 81 s (18 k-points) on 16 vCPUs.", "Our DFT code, r²SCAN0 single point (28 atoms, 12 k-points): 13 s on 16 vCPUs (AMD EPYC).", "Our DFT code, r²SCAN0 DFPT permittivity and Born charges with their ground state (28 atoms, 12 k-points): 5.3 min on 16 vCPUs (AMD EPYC).", "Together these used 12 vCPU-hours."]}}